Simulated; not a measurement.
{"formula": "Ti10MnSb5", "space_group": "I422", "property": "Mössbauer parameters", "of": {"nucleus": "121Sb"}, "method": {"name": "r²SCAN", "program": "dft", "known_error": "In our tests its isomer shifts missed 16 measured ones by 0.5 mm/s on average, and its quadrupole couplings missed 83 measured ones of various elements, three of them Sb's, by 10% in the median."}, "notes": ["The parameters are for atoms at rest. Velocities are for the γ ray of 37.13 keV. The coupling is eQVzz, for the ground level's tabulated quadrupole moment Q of −543 mb (Stone, IAEA, INDC(NDS)-0833, 2021). A site's number counts its element's sites in the structure's order.", "The hyperfine field rests on the calculated magnetic order, leaves out its orbital and dipolar parts, and isn't given as a value. At Sb in Pd₂MnSb it was 15% too large (Phys. Rev. C 13, OSTI 7362589).", "The isomer shift is against InSb, from the density at the nucleus by a straight line that is fitted to the measured shifts of 16 sites. In our tests that line put InSb itself at +0.47 mm/s, and not at zero. How well it ranks similar crystals hasn't been tested.", "Spin–orbit coupling is left out, which can move the gradients at and beside Sb. In our tests it moved some heavy elements' by next to nothing, and Bi's in Bi₂Se₃ by over half.", "The gradients are those of the magnetic state, whose order, uneven filling of the orbitals or slight distortion can give a site a gradient or an asymmetry that the structure's symmetry forbids.", "The remaining notes are on the crystal's structure and ground state.", "r²SCAN can give a metal moments that are too large, or that the real one lacks, and can choose the wrong order."], "structure": {"cell": {"a": 10.487, "c": 5.268}, "sites": [["Ti", "4c", 0, 0.5, 0], ["Ti", "16k", 0.076, 0.2211, 0.7606], ["Mn", "2a", 0, 0, 0], ["Sb", "2b", 0, 0, 0.5], ["Sb", "8j", 0.3367, 0.8367, 0.25]], "relaxed_in": "r²SCAN", "starting_structure": "a guess, made by putting other elements into another crystal's structure, and relaxing or resizing it with learned potentials"}, "values": {"sites": {"Sb1": {"isomer_shift_mm_per_s": 2.69, "quadrupole_coupling_mm_per_s": 0.6, "Vzz_1e21_V_per_m2": -1.37, "asymmetry": 0, "Vzz_axis": "along c (towards a neighbouring Mn)", "contact_hyperfine_field_T": null}, "Sb2": {"isomer_shift_mm_per_s": 2.26, "quadrupole_coupling_mm_per_s": -5.56, "Vzz_1e21_V_per_m2": 12.7, "asymmetry": 0.73, "Vzz_axis": "at 62° to its shortest bond (to Ti)", "contact_hyperfine_field_T": null}}, "mean_isomer_shift_mm_per_s": 2.34}, "ground_state": {"method": "r²SCAN", "program": "dft", "energy_above_hull_meV_per_atom": 0, "magnetic_order": "antiferromagnetic"}, "notes_on_the_results": {"notes": ["At Sb1 the calculation gives a contact hyperfine field of size 10.1 T.", "At Sb2 the calculation gives a contact hyperfine field of zero.", "By Löwdin's projections, Sb1's valence shell holds 1.51 s and 3.93 p electrons, of which the p orbital along the axis of Vzz holds 1.31 electrons, and the two across it 1.31 each on average; Sb2's valence shell holds 1.52 s and 3.90 p electrons, of which the p orbital along the axis of Vzz holds 1.27 electrons, and the two across it 1.32 each on average. These counts move charge from anions to cations, so they compare only between sites with like neighbours, and to about 0.03 electron. In our tests an imbalance of under 0.2 electron followed the gradient poorly. In a few test crystals an s electron was worth about −19 mm/s of shift, and a p electron +1."]}, "run_times": {"this_property": ["r²SCAN single point with electric field gradients, 2 runs (32 atoms, spin-polarised): 91 s (90 k-points) and 2.2 min (180 k-points) on 16 vCPUs (AMD EPYC).", "r²SCAN single point (32 atoms, 160 k-points, spin-polarised): 2.5 min on 16 vCPUs (AMD EPYC).", "Together these used 99 vCPU-minutes."]}}